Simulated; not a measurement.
{"formula": "Cu2Cr3TiS8", "space_group": "R-3m", "property": "plasma frequency and Fermi velocity", "method": {"name": "r²SCAN", "program": "The DFT code and BoltzTraP2 26.3.1", "known_error": "In our tests on 28 metals, its plasma frequencies missed the measured ones by 13% in the median and were mostly too high, most of all in the magnets Fe and FeSn, at 1.7 and 2.6 times the measured."}, "notes": ["BoltzTraP2 interpolated the bands from 111 irreducible k-points. The sums over the Fermi surface are at 300 K, without spin–orbit coupling. The plasma frequency is Drude's, unscreened. All electrons are taken to have one mean free path λ, which isn't calculated. Correlations that make electrons heavier are left out.", "These are the figures of the magnetic order that is given, and can change much with that order.", "The remaining notes are on the crystal's structure and ground state.", "Without a U, r²SCAN can turn an insulating sulfide or selenide with moments into a metal, as r²SCAN did GaV₄S₈ in our tests, though most such metals had no gap in HSE06 either.", "r²SCAN can give a metal moments that are too large, or that the real one lacks, and can choose the wrong order."], "values": {"plasma_frequency_eV": 1.66, "rms_fermi_velocity_1e5_m_per_s": 2.19, "resistivity_times_mean_free_path_1e-16_ohm_m2": 42.2, "lowest_plasma_frequency_eV": 1.56, "highest_plasma_frequency_eV": 1.71, "resistivity_times_mean_free_path_along_best_axis_1e-16_ohm_m2": 38.5, "resistivity_times_mean_free_path_along_worst_axis_1e-16_ohm_m2": 52.1, "spin_polarisation_of_current_percent": 50}, "structure": {"cell": {"a": 7.054, "c": 16.823}, "sites": [["Cu", "6c", 0, 0, 0.3755], ["Cr", "9d", 0.5, 0, 0.5], ["Ti", "3a", 0, 0, 0], ["S", "6c", 0, 0, 0.2418], ["S", "18h", 0.159, 0.841, 0.0864]], "relaxed_in": "r²SCAN", "starting_structure": "a calculated one, made by putting other elements into a structure from the Materials Project or the Crystallography Open Database and relaxing it with the learned potential PET-OMat"}, "ground_state": {"method": "r²SCAN", "program": "dft", "energy_above_hull_meV_per_atom": 2, "magnetic_order": "ferromagnetic"}, "notes_on_the_results": {"notes": ["The plasma frequency is 1.71 eV in the ab plane and 1.56 along c, with a root mean square of 1.66.", "The resistivity times λ is 38.5 × 10⁻¹⁶ Ω m² in the ab plane and 52.1 along c, with a harmonic mean of 42.2.", "The mean plasma frequency is 1.44 eV for the majority spin and 0.83 eV for the minority spin, which add in squares. In these sums the two spins have 0.33 and 0.05 states per eV and atom, with root-mean-square velocities of 2.02 and 3.12 × 10⁵ m/s. With one relaxation time, the current's spin polarisation is 50%, in favour of the majority spin."]}, "run_times": {"this_property": ["r²SCAN single point with band energies, 3 runs (14 atoms, 8×8×8 k-mesh, spin-polarised): from 22 s (bands at 44 k-points) to 49 s (bands at 320 k-points) on 16 vCPUs, summing to 1.8 min.", "BoltzTraP2, band interpolation and Boltzmann transport, 2 runs (14 atoms): 3 s (8 bands, 44 irreducible k-points) and 3 s (9 bands, 111 irreducible k-points) on 4 vCPUs (AMD EPYC).", "Together these used 29 vCPU-minutes."]}}